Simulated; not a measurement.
{"formula": "IrSnBi", "space_group": "F-43m", "property": "Mössbauer parameters", "of": {"nucleus": "119Sn"}, "method": {"name": "r²SCAN", "program": "dft", "known_error": "In our tests its isomer shifts missed 27 measured ones by 0.12 mm/s on average, and its splittings were typically a quarter off, and too large for tin(II)."}, "notes": ["The parameters are for atoms at rest. Velocities are for the γ ray of 23.87 keV.", "The isomer shift is against CaSnO₃ or SnO₂, from the density at the nucleus by a straight line that is fitted to the measured shifts of 27 sites. How well it ranks similar crystals hasn't been tested.", "The values leave out spin–orbit coupling."], "values": {"sites": {"Sn": {"isomer_shift_mm_per_s": 2.0, "quadrupole_splitting_mm_per_s": 0}}}, "structure": {"cell": {"a": 6.539}, "sites": [["Ir", "4a", 0, 0, 0], ["Sn", "4c", 0.25, 0.25, 0.25], ["Bi", "4d", 0.75, 0.75, 0.75]], "relaxed_in": "r²SCAN", "starting_structure": "a calculated one from the Alexandria database"}, "ground_state": {"method": "r²SCAN", "program": "dft", "energy_above_hull_meV_per_atom": 131, "magnetic_order": "none"}, "notes_on_the_results": {"notes": ["By Löwdin's projections, Sn's valence shell holds 1.52 s and 2.50 p electrons. These counts move charge from anions to cations, so they compare only between sites with like neighbours, and to about 0.03 electron. In a few test crystals an s electron was worth about +3.6 mm/s of shift, and a p electron −0.4.", "The remaining notes are on the crystal's structure and ground state.", "Spin–orbit coupling takes the ground state's density of states at the Fermi level from 0.58 to 0.44 per eV per atom."]}, "run_times": {"this_property": ["r²SCAN single point with electric field gradients, 2 runs (3 atoms): 19 s (18×18×18 k-mesh) and 37 s (24×24×24 k-mesh) on 4 vCPUs (Intel Xeon).", "r²SCAN single point (3 atoms, 15×15×15 k-mesh): 16 s on 4 vCPUs (Intel Xeon).", "Together these used 4.8 vCPU-minutes."]}}